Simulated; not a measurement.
{"formula": "Sr5N2Se2", "space_group": "C2/m", "property": "refractive index and optical absorption", "method": {"name": "r²SCAN+rVV10 by independent particles, moved to HSE06's gap, without excitons, local fields, phonons or spin–orbit coupling", "program": "dft", "known_error": "In our tests on 54 crystals with direct gaps over 1.2 eV, it missed the refractive index measured below the gap by 3% on average, while Abbe numbers were about a quarter too high, and absorption near the edge was often only half the measured."}, "notes": ["The onsets share the error of HSE06's gap. In our tests on 150 semiconductors to which it gave 1 to 4 eV, HSE06 missed the measured gap by 0.3 eV on average, and was up to about 1 eV too narrow in ionic ones."], "caution": "Some of these results are doubtful; see the notes after them.", "structure": {"cell": {"a": 14.124, "b": 5.053, "c": 8.008, "beta": 124.79}, "sites": [["Sr", "2a", 0, 0, 0], ["Sr", "4i", 0.1185, 0, 0.7313], ["Sr", "4i", 0.3494, 0, 0.6105], ["N", "4i", 0.1138, 0, 0.4171], ["Se", "4i", 0.3782, 0, 0.0389]], "relaxed_in": "r²SCAN+rVV10", "starting_structure": "a calculated one from the Alexandria database"}, "values": {"refractive_index_at_long_wavelengths": 2.3, "electronic_permittivity": 5.29, "refractive_index_at_589_nm": 2.59, "refractive_index_at_589_nm_by_polarisation": {"perpendicular to the bc plane": 2.48, "along b": 2.65, "along c": 2.65}, "birefringence_at_long_wavelengths": 0.098, "birefringence_at_589_nm": 0.171, "abbe_number": null, "onset_of_direct_absorption_at_1_per_μm_eV": 1.97, "onset_above_band_gap_eV": 0.42, "onset_of_direct_absorption_at_10_per_μm_eV": 2.8, "direct_absorption_at_589_nm_per_μm": 2.3, "efficiency_of_an_ideal_solar_cell_0.5_μm_thick_by_direct_absorption_percent": 18.1}, "ground_state": {"method": "r²SCAN+rVV10", "program": "dft", "energy_above_hull_meV_per_atom": 67, "magnetic_order": "none"}, "notes_on_the_results": {"notes": ["Every transition is moved up by 0.57 eV, which makes the least direct gap 1.74 eV, as in HSE06. The band gap in HSE06 is 1.55 eV, and without phonons nothing is absorbed between the two.", "The transition across r²SCAN+rVV10's least direct gap, at Γ, is forbidden or nearly so: its Kane energy 2|p|²/m is under 0.01 eV. The first transition at that point whose mean Kane energy is 1 eV or more lies 2.30 eV higher.", "Some polarisation reaches 1 per μm at 1.90 eV, and at 2.18 eV all of them do, a spread of 0.28 eV. The first polarisation lies at 49° from a and the last at 25° from c, 79° apart.", "Up to 9 eV, the mean ε₂, smoothed by 0.1 eV, has peaks of 3.9 at 4.4 eV and 5.5 at 6.0 eV.", "Light of 589 nm lies above the direct gap, so the index there is the real part of a complex one, which we haven't tested and which can change fast with the wavelength. The mean index rises by 0.1247 from 656 to 486 nm, for an Abbe number of 12.8, which doesn't count, since the crystal absorbs at or near those wavelengths.", "Sunlight (AM1.5G) offers 27.3 mA/cm² above the band gap of 1.55 eV, of which a film 500 nm thick on a mirror, with no reflection at its front, absorbs 15.9 by direct transitions. With only the radiative loss of a perfect absorber with that gap, a film's efficiency would be 18.1%.", "The remaining notes are on the crystal's structure and ground state.", "At its size, the gap in r²SCAN+rVV10 is typically 20 to 40% too narrow, by our tests, and can be under half the real one."]}, "run_times": {"this_property": ["HSE06 single point with band energies (9 atoms, 72 k-points, bands at 2 k-points): 20 s on 16 vCPUs (AMD EPYC).", "r²SCAN+rVV10 single point with independent-particle optics (9 atoms, 72 k-points, 36-point k-mesh for the optics, 114 bands, k·p interpolation between the k-points): 61 s on 4 vCPUs (AMD EPYC).", "r²SCAN+rVV10 single point with independent-particle optics (9 atoms, 72 k-points, 1 k-point for the optics, 40 empty bands): 28 s on 4 vCPUs (AMD EPYC).", "Together these used 11 vCPU-minutes."]}}